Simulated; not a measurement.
{"formula": "NiSb", "space_group": "P6_3/mmc", "property": "Bader charges", "method": {"name": "r²SCAN, with Bader's analysis of the density", "program": "our DFT code", "known_error": "In our tests on over 100 crystals, our DFT code's and VASP's mean charges of an element differed by 0.01 e in the median, and by about 0.3 e at most, in perchlorates, where our DFT code's match a calculation with all the electrons."}, "notes": ["A Bader charge is not an oxidation state: in a salt it's usually smaller, and in an alloy it also counts how the atoms share the space.", "Our own script averages the atoms' charges, and gives any maximum of the density on a bond between two like atoms of a non-metal or metalloid to those atoms.", "Electrons between the atoms, as in an electride, count as an atom's unless the density has a maximum there.", "The values leave out spin–orbit coupling."], "values": {"mean_charges_e": {"Ni": -0.2, "Sb": 0.2}, "mean_basin_volumes_Å3": {"Ni": 12.8, "Sb": 21.5}}, "structure": {"cell": {"a": 3.931, "c": 5.12}, "sites": [["Ni", "2a", 0, 0, 0], ["Sb", "2c", "1/3", "2/3", 0.25]], "relaxed_in": "r²SCAN", "starting_structure": "a measured one from the Crystallography Open Database"}, "ground_state": {"method": "r²SCAN", "program": "our DFT code", "energy_above_hull_meV_per_atom": 0, "magnetic_order": "none"}, "run_times": {"this_property": ["Our DFT code, r²SCAN single point with Bader charges (4 atoms, 3,757 k-points): 8 s on 4 vCPUs (AMD EPYC)."]}}